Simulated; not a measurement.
{"formula": "LaMoO4", "space_group": "P4/nbm", "property": "effective masses", "method": {"name": "r²SCAN+U without spin–orbit coupling or phonons, as the bare bands' conductivity masses, averaged over each edge's carriers at 300 K", "program": "The DFT code and BoltzTraP2 26.3.1", "known_error": "We have no test on magnets, whose masses depend strongly on the functional and the U."}, "notes": ["A carrier's mass is the harmonic mean over directions.", "The distance to the next band is the least at one k-point, among the states within 0.1 eV of the edge.", "The moments are held in their order, which a real crystal may have lost at 300 K. Another order, even of nearly the same energy, can halve or double a heavy mass.", "These masses can depend strongly on the U, and with the same U two codes differed by a quarter in one of our tests. Real carriers in such a crystal may hop as small polarons, which are left out.", "The remaining notes are on the crystal's structure and ground state.", "The gap in r²SCAN+U may be too narrow, but a U on Mo or W can also open a gap in a crystal that is really a metal.", "r²SCAN+U can choose the wrong magnetic order, or give one to a crystal that really has none.", "A U can give moments to a compound with one d electron that really has none, as it does the metal SrVO₃, and VO₂, whose ions really pair."], "caution": "The crystal's structure or ground state is in some doubt; see the notes after the results.", "structure": {"origin_choice": 2, "cell": {"a": 5.697, "c": 5.173}, "sites": [["La", "2a", 0.25, 0.25, 0], ["Mo", "2d", 0.75, 0.25, 0.5], ["O", "8m", 0.0773, 0.9227, 0.2626]], "relaxed_in": "r²SCAN+U (U = 2.7 eV on Mo)", "starting_structure": "a calculated one from the Alexandria database"}, "values": {"electron_mass_mₑ": 1.2, "electron_masses_by_direction_mₑ": {"in the ab plane": 1.2, "along c": 1.2}, "electron_density_of_states_mass_mₑ": 1.2, "effective_density_of_conduction_states_at_300_K_per_cm3": 3.1e+19, "conduction_bottom_at": "Γ", "distance_to_the_next_conduction_band_of_its_spin_eV": 1.3, "hole_mass_mₑ": 1.4, "hole_masses_by_direction_mₑ": {"in the ab plane": 1.8, "along c": 0.92}, "hole_density_of_states_mass_mₑ": 1.4, "effective_density_of_valence_states_at_300_K_per_cm3": 3.9e+19, "valence_top_at": "M", "distance_to_the_next_valence_band_of_its_spin_eV": 2.31}, "ground_state": {"method": "r²SCAN+U", "program": "dft", "energy_above_hull_meV_per_atom": 38, "magnetic_order": "antiferromagnetic"}, "notes_on_the_results": {"notes": ["The remaining notes are on the crystal's structure and ground state.", "The crystal's relaxation began in space group Pnc2 with 12 atoms in the primitive cell, and ended within 0.03 Å of the higher symmetry of space group P4/nbm.", "Another structure of this formula, one from Alexandria in space group C2/c, lies 28 meV per atom below the crystal."]}, "run_times": {"this_property": ["r²SCAN+U single point with band energies, 5 runs (12 atoms, 240 k-points, spin-polarised): from 28 s (bands at 93 k-points) to 45 s (bands at 320 k-points) on 16 vCPUs (AMD EPYC), summing to 3.1 min.", "BoltzTraP2, band interpolation and Boltzmann transport (12 atoms, 4 bands, 600 irreducible k-points): 8 s on 4 vCPUs (AMD EPYC).", "Together these used 51 vCPU-minutes."]}}